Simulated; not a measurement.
{"formula": "Li2NiNpO6", "space_group": "P1", "property": "magnetic ground state among collinear orders", "method": {"name": "r²SCAN+U (U = 2.4 eV on Ni)", "program": "dft", "known_error": "On oxides and halides with a U in our tests, it told rightly whether a magnet has a net moment or is an antiferromagnet in 158 of 184, missed measured ordered moments by 0.3 μB on average, and gave an order to 10 of 11 that really have none."}, "notes": ["The moments are spins alone, and a site's is that within a sphere whose radius is about 0.4 of its atom's shortest bond.", "A label such as O1 counts that element's sites, in the structure's order.", "The values with spin–orbit coupling rest on a further run, with no atom moved and the spins started along c. All the others leave it out.", "In our tests on oxides, the gap in r²SCAN with a U missed measured ones by 0.5 eV on average, and was about as often too wide as too narrow."], "caution": "Some of these results are doubtful; see the notes after them.", "structure": {"cell": {"a": 5.082, "b": 5.114, "c": 5.394, "alpha": 61.64, "beta": 89.45, "gamma": 61.98}, "sites": [["Li", "1a", 0, 0, 0], ["Li", "1a", 0.4475, 0.0329, 0.4804], ["Ni", "1a", 0.2574, 0.4422, 0.8565], ["Np", "1a", 0.7555, 0.4461, 0.3555], ["O", "1a", 0.0405, 0.2899, 0.1175], ["O", "1a", 0.1384, 0.3029, 0.6333], ["O", "1a", 0.3743, 0.551, 0.1079], ["O", "1a", 0.5013, 0.5715, 0.6193], ["O", "1a", 0.6572, 0.9193, 0.1313], ["O", "1a", 0.8564, 0.973, 0.6059]], "relaxed_in": "r²SCAN+U (U = 2.4 eV on Ni)", "starting_structure": "a calculated one from the Alexandria database"}, "values": {"magnetic_order": "ferromagnetic", "kind_of_order_is_decided_in_this_method": true, "net_moment_μB_per_formula_unit": 1.0, "magnetisation_T": 0.11, "site_moments_μB": {"Ni": 1.06, "Np": 0.09, "O1": -0.07, "O2": -0.06, "O3": -0.06, "O4": -0.06}, "with_spin_orbit": {"sizes_of_spin_moments_μB": {"Ni": 1.08}, "net_spin_moment_μB_per_formula_unit": 1.02}, "without_it_on_the_same_k_points": {"sizes_of_spin_moments_μB": {"Ni": 1.06}, "net_spin_moment_μB_per_formula_unit": 1.0}, "list_of_orders": [{"order": "parallel spins", "energy_meV_per_magnetic_atom": 0}, {"order": "spins opposed in all of the Ni–Ni pairs at 5.08 Å, none at 5.11 Å and none at 5.57 Å", "energy_meV_per_magnetic_atom": 1.8}, {"order": "spins opposed in all of the Ni–Ni pairs at 5.08 Å, all at 5.11 Å and all at 5.57 Å", "energy_meV_per_magnetic_atom": 2.3}, {"order": "spins opposed in none of the Ni–Ni pairs at 5.08 Å, all at 5.11 Å and all at 5.57 Å", "energy_meV_per_magnetic_atom": 2.7}]}, "ground_state": {"method": "r²SCAN+U", "program": "dft", "energy_above_hull_meV_per_atom": 114}, "notes_on_the_results": {"notes": ["By their coarse meshes of k-points, the list's energies can be several meV off.", "This is the lowest state found from ten collinear starts. The list's distances and energies, per Ni, are from rougher runs with fewer k-points, on the structure relaxed from parallel spins. With the full k-points, and relaxed only where that promised a gain, the best other state lies 1.8 meV per Ni higher. The list leaves out further states, from +2.8 up.", "The electrons with a U may settle in several states, and this is the lowest that a search found in this cell."]}}